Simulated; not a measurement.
{"formula": "Nb2FeNiSn2", "space_group": "I-42d", "property": "phonon spectrum", "method": {"name": "harmonic phonons by finite displacements in r²SCAN", "program": "The DFT code for the forces and phonopy 4.13 for the interpolation, with our own scripts for the force constants and sums", "known_error": "In our tests of r²SCAN on insulators without moments, the highest optical frequency at Γ, without any longitudinal shift, was typically 1.3% from the measured one (91 crystals) and the entropy at 298 K 1.2% (62), with nine in ten within about 6 and 4%, but one soft polar mode was 30% too low."}, "notes": ["The force constants are from frozen waves at 4 distinct wavevectors, on a superlattice that is at least 11 Å across.", "The LO–TO splitting is from Born charges and ε∞ found by perturbation theory with r²SCAN.", "The optical frequencies at Γ are without the shift of the longitudinal modes.", "The sums over the modes are given whether or not the crystal survives to each temperature, and leave out anharmonicity and thermal expansion.", "An instability between the calculated wavevectors could be missed, as could a weak one to a uniform strain.", "The Debye temperature is that of a Debye spectrum with the same mean frequency, and can lie far from the usual one, which rests on the sound waves.", "The dispersion's lines are in the reciprocal axes of the conventional cell, and run from Γ up to the wave that doubles the primitive cell. A point with * is interpolated, which is least sure for the lowest branches, and can make a real mode imaginary. At ζ = 0 the longitudinal modes have their shift for that direction.", "Wavevectors q are in the reciprocal axes of the conventional cell.", "The values leave out spin–orbit coupling.", "The remaining notes are on the crystal's structure and ground state.", "In an intermetallic compound, boride, carbide or silicide of a transition metal, the gap in r²SCAN can be too wide as well as too narrow."], "structure": {"cell": {"a": 5.955, "c": 11.897}, "sites": [["Nb", "8d", 0.2378, 0.25, 0.125], ["Fe", "4a", 0, 0, 0], ["Ni", "4b", 0, 0, 0.5], ["Sn", "8d", 0.745, 0.25, 0.125]], "relaxed_in": "r²SCAN", "starting_structure": "a calculated one from the Open Quantum Materials Database"}, "values": {"has_imaginary_modes": false, "highest_frequency_cm-1": 323, "optical_frequencies_at_gamma_cm-1": [96, 99, 101, 102, 102, 114, 114, 153, 153, 185, 185, 196, 199, 204, 204, 206, 206, 208, 239, 239, 241, 244, 244, 244, 244, 248, 252, 257, 257, 257, 280, 280, 289], "highest_longitudinal_frequency_at_gamma_cm-1": 323, "frequencies_at_zone_boundary_cm-1": {"q = (0, 0, 1)": [70, 70, 73, 73, 102, 102, 102, 102, 105, 105, 154, 154, 166, 166, 202, 202, 206, 206, 211, 211, 214, 214, 241, 241, 242, 242, 244, 244, 246, 246, 248, 248, 298, 298, 310, 310], "q = (1/2, 0, 1/2)": [80, 82, 96, 98, 102, 102, 124, 127, 145, 145, 152, 154, 172, 173, 182, 185, 196, 204, 204, 207, 211, 217, 221, 226, 242, 243, 247, 249, 249, 250, 254, 258, 278, 284, 286, 321], "q = (1/2, 1/2, 0)": [95, 95, 126, 126, 129, 129, 131, 131, 159, 159, 170, 170, 175, 175, 177, 177, 180, 180, 191, 191, 208, 208, 220, 220, 244, 244, 245, 245, 248, 248, 250, 250, 285, 285, 294, 294]}, "dispersion_cm-1": {"(ζ, 0, 0)": {"ζ = 0": [0, 0, 0, 96, 99, 101, 102, 102, 114, 114, 153, 153, 185, 188, 196, 199, 204, 204, 206, 207, 208, 239, 241, 241, 244, 244, 244, 244, 248, 252, 257, 257, 268, 280, 289, 323], "ζ = 1/2*": [71, 73, 95, 96, 99, 111, 128, 128, 149, 152, 160, 160, 167, 170, 174, 188, 189, 195, 198, 208, 211, 220, 222, 236, 242, 244, 246, 248, 249, 252, 252, 255, 276, 286, 288, 321], "ζ = 1": [70, 70, 73, 73, 102, 102, 102, 102, 105, 105, 154, 154, 166, 166, 202, 202, 206, 206, 211, 211, 214, 214, 241, 241, 242, 242, 244, 244, 246, 246, 248, 248, 298, 298, 310, 310]}, "(ζ, ζ, 0)": {"ζ = 0": [0, 0, 0, 96, 99, 101, 102, 102, 114, 114, 153, 153, 185, 188, 196, 199, 204, 204, 206, 207, 208, 239, 241, 241, 244, 244, 244, 244, 248, 252, 257, 257, 268, 280, 289, 323], "ζ = 1/4*": [57, 67, 102, 105, 113, 116, 121, 127, 128, 128, 148, 148, 179, 182, 190, 196, 197, 204, 205, 207, 212, 213, 216, 228, 243, 244, 246, 247, 249, 250, 256, 262, 277, 279, 289, 313], "ζ = 1/2": [95, 95, 126, 126, 129, 129, 131, 131, 159, 159, 170, 170, 175, 175, 177, 177, 180, 180, 191, 191, 208, 208, 220, 220, 244, 244, 245, 245, 248, 248, 250, 250, 285, 285, 294, 294]}, "(0, 0, ζ)": {"ζ = 0": [0, 0, 0, 99, 99, 101, 102, 102, 114, 114, 153, 153, 185, 185, 197, 199, 204, 204, 206, 206, 208, 239, 239, 241, 244, 244, 244, 244, 252, 253, 257, 257, 280, 280, 289, 313], "ζ = 1/2*": [40, 40, 83, 93, 93, 100, 102, 105, 111, 123, 123, 126, 194, 199, 199, 202, 204, 209, 209, 211, 211, 215, 238, 238, 241, 244, 244, 244, 250, 250, 250, 251, 291, 291, 300, 312], "ζ = 1": [70, 70, 73, 73, 102, 102, 102, 102, 105, 105, 154, 154, 166, 166, 202, 202, 206, 206, 211, 211, 214, 214, 241, 241, 242, 242, 244, 244, 246, 246, 248, 248, 298, 298, 310, 310]}}, "density_of_states": {"bin_width_cm-1": 20, "percent_of_modes": [0, 0, 1, 2, 5, 11, 8, 6, 4, 11, 16, 3, 22, 2, 7, 3, 0]}, "mean_frequency_cm-1": 193, "mean_frequency_by_element_cm-1": {"Nb": 184, "Fe": 249, "Ni": 223, "Sn": 159}, "debye_temperature_of_the_mean_frequency_K": 371, "widest_gap_cm-1": 0, "zero_point_energy_meV_per_atom": 35.9, "vibrational_free_energy_meV_per_atom": {"50 K": 36, "100 K": 33, "200 K": 18, "298 K": -8, "600 K": -128, "1000 K": -348}, "vibrational_entropy_J_per_K_mol_atoms": {"50 K": 1.9, "100 K": 8.2, "200 K": 20.5, "298 K": 29.4, "600 K": 46.1, "1000 K": 58.7}, "isochoric_heat_capacity_J_per_K_mol_atoms": {"50 K": 4.8, "100 K": 13.8, "200 K": 21.0, "298 K": 23.1, "600 K": 24.5, "1000 K": 24.8}, "isochoric_specific_heat_at_298_K_J_per_g_K": 0.257, "mean_on_site_force_constant_N_per_m": {"Nb": 201, "Fe": 216, "Ni": 181, "Sn": 201}, "rms_displacement_along_one_axis_at_298_K_Å": {"Nb": 0.061, "Fe": 0.061, "Ni": 0.064, "Sn": 0.063}, "rms_displacement_along_one_axis_at_0_K_Å": {"Nb": 0.033, "Fe": 0.037, "Ni": 0.038, "Sn": 0.032}, "rms_displacement_by_axis_at_298_K_Å": {"Nb": {"c": 0.061, "perpendicular to c": 0.061}, "Fe": {"c": 0.061, "perpendicular to c": 0.061}, "Ni": {"c": 0.064, "perpendicular to c": 0.064}, "Sn": {"c": 0.063, "perpendicular to c": 0.063}}}, "ground_state": {"method": "r²SCAN", "program": "dft", "energy_above_hull_meV_per_atom": 0, "magnetic_order": "none"}, "notes_on_the_results": {"notes": ["The zone's boundary is listed only where a wave doubles the cell. The softest mode there has 51% of its kinetic energy on Sn and 32% on Nb, and moves the atoms mostly perpendicular to c. Sn moves furthest.", "The spectrum has no gap wider than 6 cm⁻¹."]}, "run_times": {"this_property": ["r²SCAN single point (12 atoms, 256 k-points): 29 s on 4 vCPUs (AMD EPYC).", "r²SCAN single point, 47 runs: from 16 s (12 atoms, 256 k-points) to 1.7 min (24 atoms, 128 k-points) on 16 vCPUs, summing to 40 min.", "r²SCAN DFPT permittivity and Born charges with their ground state (12 atoms, 147 k-points, further k-points of its own for the field's response): 44 s on 16 vCPUs (AMD EPYC).", "phonopy, phonon spectrum and thermal properties from given force constants (12 atoms): 3 s on 4 vCPUs (AMD EPYC).", "phonopy, phonon density of states from given force constants (12 atoms): 2 s on 4 vCPUs (AMD EPYC).", "phonopy, phonon dispersion from given force constants (12 atoms): 1 s on 4 vCPUs (AMD EPYC).", "Together these used 11 vCPU-hours."]}}